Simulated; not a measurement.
{"formula": "Cs2RhNp2Se6", "space_group": "P-1", "property": "electric field gradients and quadrupole couplings", "method": {"name": "r²SCAN+rVV10", "program": "dft", "known_error": "In our tests on 74 crystals, none a known magnet or with a U, 83 quadrupole couplings lay typically 10% from the measured ones, but small ones can be far off, and in four salts with nearly degenerate d orbitals Fe's Mössbauer splittings were mostly 1.6 to 3 times too large."}, "notes": ["The gradients are for atoms at rest. Vzz is the tensor's principal value of largest size. A coupling is the size of eQVzz/h, for the isotope's tabulated quadrupole moment Q (Stone, IAEA, INDC(NDS)-0833, 2021). A site's number counts its element's sites in the structure's order.", "Spin–orbit coupling is left out, which can move the gradients at and beside Np. In our tests it moved some heavy elements' by next to nothing, and Bi's in Bi₂Se₃ by over half.", "The gradients are those of the magnetic state, whose order, uneven filling of the orbitals or slight distortion can give a site a gradient or an asymmetry that the structure's symmetry forbids. Where it makes a site's atoms differ, the largest is given. An NQR line leaves out the hyperfine field of that order, which would split it.", "The remaining notes are on the crystal's structure and ground state.", "A partly filled 5f shell has several states in r²SCAN, and a calculation can end in one that is up to 0.1 eV per atom above the lowest, with another gap and another ranking of the magnetic orders. An order of the 5f electrons can distort a crystal far more here than it really does: in our tests it strained a cubic one by 3.5%.", "The ground state's moments on neptunium are the spins alone, without the orbital moments that spin–orbit coupling brings. The real moments on neptunium, and their order, may be quite different, or they may vanish.", "r²SCAN puts the filled 5f levels of neptunium too high and the empty ones too low, which can close a gap, and then makes its magnetic order unreliable.", "r²SCAN+rVV10 can give a metal moments that are too large, or that the real one lacks, and can choose the wrong order."], "caution": "Some of these results are doubtful; see the notes after them.", "values": {"sites": {"Cs": {"Vzz_1e21_V_per_m2": -13.5, "asymmetry": 0.2, "Vzz_axis": "at 41° to its shortest bond (to Se)", "isotope": "133Cs", "quadrupole_coupling_size_MHz": 1.12, "highest_NQR_line_MHz": 0.239}, "Rh": {"Vzz_1e21_V_per_m2": -2.42, "asymmetry": 0.22}, "Np": {"Vzz_1e21_V_per_m2": null}, "Se1": {"Vzz_1e21_V_per_m2": 21.4, "asymmetry": 0.09}, "Se2": {"Vzz_1e21_V_per_m2": 21.7, "asymmetry": 0.12}, "Se3": {"Vzz_1e21_V_per_m2": 23.6, "asymmetry": 0.17}}}, "structure": {"cell": {"a": 6.669, "b": 7.019, "c": 8.861, "alpha": 100.7, "beta": 95.88, "gamma": 117.83}, "sites": [["Cs", "2i", 0.1652, 0.8162, 0.502], ["Rh", "1a", 0, 0, 0], ["Np", "2i", 0.3384, 0.6812, 0.9994], ["Se", "2i", 0.072, 0.3723, 0.1776], ["Se", "2i", 0.2369, 0.2402, 0.8261], ["Se", "2i", 0.3661, 0.0736, 0.1886]], "relaxed_in": "r²SCAN+rVV10", "starting_structure": "a calculated one from the Alexandria database"}, "ground_state": {"method": "r²SCAN+rVV10", "program": "dft", "energy_above_hull_meV_per_atom": 94, "magnetic_order": "ferromagnetic", "kind_of_order_is_decided_in_this_method": false}, "notes_on_the_results": {"notes": ["In 10²¹ V/m², Vzz comes out as +12.6 (asymmetry 0.07) at Np. That isn't given as a value, since the f shell may be partly filled, and this calculation can't be relied on for which of its orbitals are filled.", "At Rh, Se1, Se2 and Se3, a coarser mesh of k-points may change the gradient by up to a quarter, or by 0.04 × 10²¹ V/m² where it is small.", "The remaining notes are on the crystal's structure and ground state.", "The crystal's relaxation began in space group C2/m with 11 atoms in the primitive cell, and didn't keep that symmetry.", "The magnetic order is undecided, since the lowest states are too close to rank with confidence."]}, "run_times": {"this_property": ["r²SCAN+rVV10 single point with electric field gradients (22 atoms, 288 k-points, spin-polarised): 1.9 h on 16 vCPUs (Intel Xeon).", "r²SCAN+rVV10 single point with electric field gradients (22 atoms, 144 k-points, spin-polarised): 25 min on 32 vCPUs (Intel Xeon).", "Together these used 43 vCPU-hours."]}}